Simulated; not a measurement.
{"formula": "NaNbF5", "space_group": "C2/c", "property": "effective masses", "method": {"name": "r²SCAN without spin–orbit coupling or phonons, as the bare bands' conductivity masses, averaged over each edge's carriers at 300 K", "program": "The DFT code and BoltzTraP2 26.3.1"}, "notes": ["A carrier's mass is the harmonic mean over directions.", "The distance to the next band is the least at one k-point, among the states within 0.1 eV of the edge.", "A density-of-states mass is that of one band with both spins which would hold as many carriers.", "The moments are held in their order, which a real crystal may have lost at 300 K. Another order, even of nearly the same energy, can halve or double a heavy mass.", "Values are capped at 50 mₑ. A heavier mass is only rough, and the interpolation's noise can make it far too light.", "Coordinates of k are in the reciprocal axes of the conventional cell.", "The remaining notes are on the crystal's structure and ground state.", "r²SCAN can choose the wrong magnetic order, or give one to a crystal that really has none."], "caution": "Some of these results are doubtful; see the notes after them.", "values": {"electron_mass_mₑ": 7.4, "electron_masses_by_direction_mₑ": {"along c": 2.6, "normal to the bc plane": "over 50", "along b": "over 50"}, "electron_density_of_states_mass_mₑ": 8.6, "effective_density_of_conduction_states_at_300_K_per_cm3": 6.4e+20, "conduction_bottom_at": "zone-boundary point k = (1, 0, 0)", "distance_to_the_next_conduction_band_of_its_spin_eV": 0.28, "distance_to_the_conduction_bottom_of_the_other_spin_eV": 0.48, "hole_mass_mₑ": 18, "hole_masses_by_direction_mₑ": {"along c": 6.0, "along b": "over 50", "normal to the bc plane": "over 50"}, "hole_density_of_states_mass_mₑ": 21, "effective_density_of_valence_states_at_300_K_per_cm3": 2.4e+21, "valence_top_at": "near k = (0.61, 0.05, −0.64)", "distance_to_the_next_valence_band_of_its_spin_eV": 0.0, "distance_to_the_valence_top_of_the_other_spin_eV": "over 3"}, "structure": {"cell": {"a": 9.09, "b": 6.68, "c": 7.917, "beta": 114.48}, "sites": [["Na", "4e", 0, 0.4741, 0.25], ["Nb", "4a", 0, 0, 0], ["F", "4e", 0, 0.0877, 0.25], ["F", "8f", 0.0212, 0.2914, 0.9696], ["F", "8f", 0.2286, 0.0396, 0.6236]], "relaxed_in": "r²SCAN", "starting_structure": "a calculated one from the Alexandria database"}, "ground_state": {"method": "r²SCAN", "program": "dft", "energy_above_hull_meV_per_atom": 54, "magnetic_order": "ferromagnetic", "kind_of_order_is_decided_in_this_method": false}, "notes_on_the_results": {"notes": ["Electrons, whose edge lies at the zone-boundary point k = (1, 0, 0): 2.57 mₑ along c, 120 normal to the bc plane and 180 along b, with a harmonic mean of 7.45. Their density-of-states mass, that of one band with both spins which would hold as many carriers as all their valleys do, is 8.62 mₑ. At the edge's own wavevector, the next band of its spin lies 0.50 eV higher. Among the states within 0.1 eV of the edge, that vertical distance falls to about 0.28 eV. The other spin's edge lies about 0.48 eV higher.", "The valence band comes within 0.02 eV of its top at a point near k = (0.38, 0, 0.34) too.", "Holes, whose edge lies at a point near k = (0.61, 0.05, −0.64): 6.02 mₑ along c, 390 along b and 1500 normal to the bc plane, with a harmonic mean of 17.7. Their band comes within 0.02 eV of that edge at a point near k = (0.38, 0, 0.34). Their density-of-states mass, that of one band with both spins which would hold as many carriers as all their valleys do, is 20.9 mₑ. At the edge's own wavevector, the next band of its spin lies 0.07 eV lower. Among the states within 0.1 eV of the edge, that vertical distance falls to zero. The other spin's edge lies about 4.87 eV lower.", "HSE06 puts the valence top at zone-boundary point k = (1, 0, 0), so the holes' masses may differ from these.", "The gap of these bands, 0.71 eV, is well under HSE06's, 2.17, so their edges may be other states than the real ones, or have other shapes.", "A check of the slopes at some points suggests that the interpolation makes the holes about 9% too heavy.", "The remaining notes are on the crystal's structure and ground state.", "The crystal's relaxation moved far from the starting structure.", "The magnetic order is undecided, since the lowest states are too close to rank with confidence.", "Without a U, the gap in r²SCAN of a compound with moments on an open d shell can be several times too narrow."], "on_the_method": {"known_error": "We have no test on magnets or on bands as narrow as its electrons' and holes', whose masses depend strongly on the functional, and whose real carriers often hop as small polarons."}}, "run_times": {"this_property": ["r²SCAN single point with band energies, 6 runs (14 atoms, 192 k-points, spin-polarised): from 6 s (bands at 1 k-point) to 52 s (bands at 320 k-points) on 16 vCPUs, summing to 2.8 min.", "BoltzTraP2, band interpolation and Boltzmann transport (14 atoms, 5 bands, 598 irreducible k-points): 6 s on 4 vCPUs (Intel Xeon).", "Together these used 46 vCPU-minutes."]}}